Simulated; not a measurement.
{"formula": "C18H16N2O", "space_group": "P-1", "property": "spin–orbit splittings at the band edges", "method": {"name": "r²SCAN with spin–orbit coupling", "program": "dft", "known_error": "In our tests on 11 semiconductors with no atom heavier than tellurium, r²SCAN's split-off energies were typically 5% under the measured ones (in Carrier and Wei, arXiv:cond-mat/0403409), while its gaps are usually too narrow, and its spin splittings have had only one test against measurement (Sakano et al., arXiv:1205.3005)."}, "notes": ["The bands, and so the gap, were made self-consistent with spin–orbit coupling, with no atom moved.", "The crystal has an inversion, which with time reversal keeps every level twofold, so no band's spins are split.", "Coordinates of k are in the reciprocal axes of the conventional cell.", "The remaining notes are on the crystal's structure and ground state.", "In a crystal of molecules, the gap in r²SCAN+rVV10 was typically 35 to 45% narrower than by G₀W₀ in our tests."], "values": {"r²SCAN_gap_without_the_coupling_eV": 2.16, "r²SCAN_gap_with_the_coupling_eV": 2.16, "valence_top_at": "zone-boundary point k = (0.5, 0, 0)", "conduction_bottom_at": "zone-boundary point k = (0, 0, 0.5)", "valence_spin_splitting_meV": 0, "valence_spin_splitting_coefficient_α_eV_Å": 0, "conduction_spin_splitting_meV": 0, "conduction_spin_splitting_coefficient_α_eV_Å": 0}, "structure": {"cell": {"a": 8.883, "b": 9.086, "c": 9.54, "alpha": 84.98, "beta": 71.24, "gamma": 65.11}, "sites": [["C", "2i", 0.016, 0.2363, 0.186], ["C", "2i", 0.0559, 0.1629, 0.3106], ["C", "2i", 0.0855, 0.8187, 0.1417], ["C", "2i", 0.1501, 0.2465, 0.0661], ["C", "2i", 0.1506, 0.5802, 0.2591], ["C", "2i", 0.2296, 0.0957, 0.3111], ["C", "2i", 0.2597, 0.7956, 0.0914], ["C", "2i", 0.2708, 0.0102, 0.4389], ["C", "2i", 0.2691, 0.396, 0.5254], ["C", "2i", 0.3284, 0.5477, 0.2197], ["C", "2i", 0.3178, 0.3723, 0.6674], ["C", "2i", 0.3533, 0.1174, 0.1852], ["C", "2i", 0.3827, 0.6577, 0.1293], ["C", "2i", 0.4211, 0.8855, 0.4451], ["C", "2i", 0.4183, 0.8192, 0.5943], ["C", "2i", 0.4178, 0.1925, 0.6849], ["C", "2i", 0.4302, 0.3311, 0.3933], ["C", "2i", 0.4541, 0.4038, 0.2632], ["H", "2i", 0.016, 0.073, 0.882], ["H", "2i", 0.0456, 0.8478, 0.5941], ["H", "2i", 0.116, 0.7178, 0.819], ["H", "2i", 0.124, 0.3004, 0.9655], ["H", "2i", 0.1043, 0.4925, 0.3199], ["H", "2i", 0.1639, 0.0477, 0.5431], ["H", "2i", 0.187, 0.3312, 0.5327], ["H", "2i", 0.1911, 0.5243, 0.5143], ["H", "2i", 0.1989, 0.4222, 0.7621], ["H", "2i", 0.2979, 0.8838, 0.0236], ["H", "2i", 0.3292, 0.1333, 0.6969], ["H", "2i", 0.3965, 0.439, 0.6645], ["H", "2i", 0.4162, 0.6503, 0.8177], ["H", "2i", 0.4879, 0.0762, 0.1825], ["H", "2i", 0.4517, 0.1744, 0.7873], ["H", "2i", 0.5194, 0.6368, 0.0901], ["O", "2i", 0.2936, 0.8873, 0.7058], ["N", "2i", 0.0318, 0.7114, 0.2219], ["N", "2i", 0.3154, 0.1914, 0.0664]], "relaxed_in": "r²SCAN+rVV10", "starting_structure": "a measured one from the Crystallography Open Database"}, "ground_state": {"method": "r²SCAN+rVV10", "program": "dft", "energy_above_hull_meV_per_atom": 209, "magnetic_order": "none"}, "notes_on_the_results": {"notes": ["Without the coupling, neither edge is a threefold level that lies clear of the other bands, so no split-off energy is given.", "The remaining notes are on the crystal's structure and ground state.", "Its volume ends 5% smaller than in the measured structure from which it began. The calculation leaves out thermal and zero-point expansion."]}, "run_times": {"this_property": ["r²SCAN single point, 2 runs (74 atoms): 13 s (18 k-points) and 24 s (75 k-points) on 16 vCPUs.", "r²SCAN single point with band energies, 3 runs (74 atoms, 18 k-points): from 8 s (bands at 15 k-points) to 59 s (bands at 96 k-points) on 16 vCPUs, summing to 1.8 min.", "r²SCAN+SOC single point with band energies (74 atoms, 18 k-points, with a search for the band edges over many further k-points): 46 s on 16 vCPUs (Intel Xeon).", "Together these used 51 vCPU-minutes."]}}